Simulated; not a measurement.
{"formula": "Dy2O3", "space_group": "P-3m1", "property": "point defect", "of": {"defect": "interstitial O"}, "method": {"name": "r²SCAN supercell at one k-point, searched from several starting structures in PBEsol, relaxed in VASP, given its energies by single points in our DFT code, corrected for its size, and set against HSE06's band edges", "program": "VASP 6.6.1 for the supercells' structures, with our DFT code for their energies, our DFT code for the band edges and the permittivity, and pydefect 0.10.1 for the correction", "known_error": "This sort of defect wasn't checked systematically, but donors' levels deeper than 0.1 eV were 0.4 eV from measured ones on average, and anion vacancies' 0.6 eV; formation energies were 0.5 eV off for Schottky and Frenkel pairs, nearly all in halides, and a like calculation of neutral oxygen vacancies was 0.8 eV off. All those tests but the oxygen vacancies' had VASP's energies for the supercells, and not our DFT code's. The cells weren't relaxed again in our DFT code, which would usually change the energies only slightly."}, "notes": ["Charges from +2 to −2 were calculated, in a supercell of 70 atoms whose images lie 9.7 Å apart. There, at one mean-value k-point, away from Γ, VASP relaxed 17 defect structures with PBEsol, and then, with r²SCAN, the best at each charge that the defect held. A relaxation stops, often at its first step in the second functional, once it is predicted to gain under 4 meV more in the first or 8 meV in the second, and that gain is counted. One that runs out of steps may have up to 50 meV left. The size correction (after Kumagai and Oba) uses a static permittivity of 18.4 to 18.8 by axis.", "Aligned by the mean electrostatic potential, HSE06's valence-band top lies 0.71 eV below r²SCAN's, and its conduction-band bottom 0.32 eV above r²SCAN's, whose gap is 4.72 eV with the supercell's settings. The 4f electrons of Dy are held in the core, so any band edge, level or trapping that they would bring is left out. Unless it is said below, a deep level stays put while those edges move, so its depth changes by that edge's shift.", "Only its likeliest places were calculated, so a lower one may have been missed. Only the nearest neighbours are listed, so longer bonds may be left out. HSE06 often makes so wide a gap too narrow, by a few tenths of an eV or, in the widest, by over 2 eV, so levels may lie further from one edge or both than is given, and one just inside the true gap may be missed. The edges' error also passes into the formation energies of charged states, and of those with a shallow or localised carrier.", "The remaining notes are on the crystal's structure and ground state.", "Dy is calculated as trivalent, with its 4f electrons held in the core, so their moment and levels are left out. Its PAW file is pslibrary's, regenerated with an added f projector that was set by agreement with VASP.", "The gap in r²SCAN is usually too narrow, but the 4f levels that are left out, above all Pr's and Tb's, can really lie inside a wide gap, and make the real one narrower still."], "caution": "The crystal's structure or ground state is in some doubt; see the notes after the results.", "structure": {"cell": {"a": 3.656, "c": 5.808}, "sites": [["Dy", "2d", "1/3", "2/3", 0.2491], ["O", "1a", 0, 0, 0], ["O", "2d", "1/3", "2/3", 0.6459]], "relaxed_in": "r²SCAN", "starting_structure": "a calculated one from the Open Quantum Materials Database"}, "values": {"host_band_gap_eV": 5.75, "stable_charges": [0, -2], "transition_levels": [{"charges": "0/-2", "above_valence_band_eV": 2.51, "below_conduction_band_eV": 3.24}], "formation_energy_with_fermi_level_at_valence_band_top_eV": {"+2": 1.62, "0": 1.61, "-2": 6.63}, "formation_energy_with_fermi_level_in_mid_gap_eV": 0.88, "growth_for_these_energies": {"favours_the_defect": "most", "chemical_potentials_from_elements_at_0_K_eV": {"O": -1.1}, "in_equilibrium_with": ["O₂ gas at 1000 K and 1 bar"]}, "opposite_growth": {"chemical_potentials_from_elements_at_0_K_eV": {"O": -6.45}, "in_equilibrium_with": ["elemental Dy"], "adds_to_formation_energy_eV": 5.34}}, "ground_state": {"method": "r²SCAN", "program": "our DFT code", "energy_above_hull_meV_per_atom": 44, "magnetic_order_without_4f_moments": "none"}, "notes_on_the_results": {"notes": ["The formation energies and levels are from single points in our DFT code with r²SCAN, at the same k-point, on the structures that VASP relaxed: the perfect cell's and the defect's at charges of +2, +1, 0, −1 and −2, and also as the trapped hole distorts it. The elements' energies are our DFT code's too, as the chemical potentials are. The structures, the spins, the orbitals that decide which states count and the relaxation that follows a capture are VASP's. So are r²SCAN's own gap and band edges above. Our DFT code holds the 4f electrons of Dy in the core too, with an f projector that was set by agreement with VASP.", "The level (0/−2) takes more than one electron at once (negative U), and there the charge −1 lies 0.37 eV higher with its hole self-trapped (and its self-interaction taken out). No positive state was found to be stable in the gap (though +2 misses by only 0.01 eV).", "At a charge of −2, it has 6 Dy at 2.38 to 2.41 Å and 6 O at 2.47 Å. At a charge of 0, it has 1 O at 1.48 Å, and one O atom has moved 0.7 Å away from it.", "At a charge of +2 it or the atoms near it can rearrange, but the best such structure that was found misses being stable by 0.01 eV where it comes nearest: it has 2 O at 1.47 to 1.56 Å.", "From its element at 0 K, whatever else that would form, it costs 1.10 eV less.", "The following capture's numbers are only for information, and aren't settled, since one of its two states is never stable. At a charge of −1 the defect can capture an electron from the conduction-band bottom, which frees 3.62 eV. The atoms then move, by 3.4 amu^½ Å in mass-weighted distance, and give 1.25 eV to phonons, so the emission peaks at 2.36 eV. Of that relaxation, 0.38 eV is the correction for the cell's size, mostly for the ions' polarisation beyond it. The motion and its forces are only those within the cell. By the forces that set off that motion, the phonons' mean energy is 56 meV, and so the Huang–Rhys factor is 23. That makes the band 0.62 eV wide at half its height in the cold, and 0.70 eV at 300 K. The two states' parabolas cross 1.1 eV up, which is the classical barrier to capture without light. Any error in HSE06's gap passes into these energies. This capture is at the level (−1/−2), 2.13 eV above the valence-band top and 3.62 eV below the conduction-band bottom. That isn't among the levels above, since the state at a charge of −1 misses being stable by 0.37 eV where it comes nearest. In that state the hole traps itself. 52% of its orbital is on one O, with 23% in all on two more O nearby. The first O's 6 bonds to Dy, of 2.38 to 2.41 Å, lengthen by between 0.06 and 0.09 Å. Farther out, two O at 2.47 Å move most, by 0.16 Å inwards.", "With the Fermi level at the valence-band top, the formation energy is 4.49 eV at a charge of −1. By these runs that charge is never stable.", "O₂ is taken as no richer than at 1000 K and 1 bar, and all else is at 0 K. With the Fermi level less than 2.44 eV below the conduction-band bottom its energy is below zero, so it would form until it had pushed the Fermi level back.", "The remaining notes are on the crystal's structure and ground state.", "The crystal lies 44 meV per atom above another structure of this formula, one from the Materials Project in space group Ia-3."]}, "run_times": {"this_property": ["Our DFT code, r²SCAN single point (5 atoms, 196 k-points): 5 s on 4 vCPUs (AMD EPYC).", "Our DFT code, r²SCAN single point, 7 runs (1 k-point): from 13 s (71 atoms, charged cell) to 26 s (70 atoms) on 16 vCPUs (Intel Xeon), summing to 2.2 min.", "Our DFT code, HSE06 single point with band energies (5 atoms, 100 k-points, bands at 3 k-points): 19 s on 16 vCPUs (AMD EPYC).", "Our DFT code, r²SCAN single point with band energies (5 atoms, 320 k-points, bands at 4 k-points): 5 s on 4 vCPUs (AMD EPYC).", "Our DFT code, r²SCAN single point with band energies (5 atoms, 320 k-points, bands at 24 k-points): 5 s on 16 vCPUs (Intel Xeon).", "Our DFT code, r²SCAN DFPT Γ-point phonons, permittivity and Born charges with their ground state (5 atoms, 196 k-points, 256-point k-mesh for the field's response in a reduced basis, 864-point k-mesh for the sum of the electric susceptibility): 90 s on 4 vCPUs (AMD EPYC).", "pydefect, finite-size charge corrections, 23 runs: 2 to 7 s each on 4 vCPUs (AMD EPYC), summing to 70 s.", "Its runs, timed or not, include those on the perfect crystal, and any on an element, but not those behind its hull of competing phases."]}}